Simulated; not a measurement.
{"formula": "CaSeO4·2H2O", "space_group": "C2/c", "property": "band gap", "method": {"name": "HSE06, without phonons or spin–orbit coupling, but for the values that name the coupling", "program": "dft"}, "values": {"band_gap_eV": 6.42, "gap_type": "direct", "valence_top_at": "Γ", "conduction_bottom_at": "Γ", "least_direct_gap_eV": 6.42, "band_gap_with_spin_orbit_eV": 6.42}, "structure": {"cell": {"a": 6.472, "b": 15.383, "c": 5.78, "beta": 116.8}, "sites": [["Ca", "4e", 0, 0.1678, 0.25], ["H", "8f", 0.2447, 0.0038, 0.574], ["H", "8f", 0.2443, 0.4154, 0.2575], ["Se", "4e", 0, 0.6707, 0.25], ["O", "8f", 0.1, 0.2691, 0.5884], ["O", "8f", 0.2227, 0.0666, 0.567], ["O", "8f", 0.2253, 0.3882, 0.9417]], "relaxed_in": "r²SCAN+rVV10", "starting_structure": "a calculated one from the Materials Project"}, "ground_state": {"method": "r²SCAN+rVV10", "program": "dft", "energy_above_hull_meV_per_atom": 3, "band_gap_eV": 4.96, "magnetic_order": "none"}, "notes_on_the_results": {"notes": ["Spin–orbit coupling doesn't change the gap in r²SCAN on this structure, and so is taken not to change HSE06's."], "on_the_method": {"known_error": "In our tests on 19 crystals other than halides to which it gave over 6 eV, HSE06 missed the measured gap, mostly an edge of absorption, by 0.65 eV on average, and was usually too narrow."}}, "run_times": {"this_property": ["HSE06 single point with band energies (24 atoms, 24 k-points, bands at 3 k-points): 17 s on 16 vCPUs (AMD EPYC).", "r²SCAN single point (24 atoms, 40 k-points): 10 s on 4 vCPUs (AMD EPYC).", "r²SCAN single point (24 atoms, 168 k-points): 10 s on 16 vCPUs (AMD EPYC).", "r²SCAN single point with band energies (24 atoms, 40 k-points, bands at 91 k-points): 9 s on 16 vCPUs (AMD EPYC).", "r²SCAN single point with band energies (24 atoms, 40 k-points, bands at 15 k-points): 13 s on 4 vCPUs (AMD EPYC).", "r²SCAN+SOC single point with band energies (24 atoms, 40 k-points, with a search for the band edges over many further k-points): 19 s on 16 vCPUs (AMD EPYC).", "Together these used 16 vCPU-minutes.", "Of these, the runs added for a study of the band edges with spin–orbit coupling (methods run: r²SCAN, r²SCAN+SOC) used 12 vCPU-minutes.", "A calculation may also rest on runs that weren't added for it."]}}